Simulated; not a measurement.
{"series": "Be in place of B at the dislocations of BAs", "what_changes": "the dislocation", "about": "These values are gathered from the members' own records, and the series may have further members that aren't given here. A pair of members is compared in the methods that have both. The methods disagree on it if two put it in opposite orders, each by more than any stated margin, and it's otherwise too close to tell if one is within that margin. Signs are counted likewise. A percentage is null where the mean size is within the margin. Agreement between methods doesn't show that they're right.", "quantities": [{"quantity": "the binding energy at the best place found, with the Fermi level at mid-gap unless a note says otherwise, in eV (positive for attraction)", "methods_and_checks": ["Plane-wave PAW DFT, on periodic arrays of dislocations 1 to 4 nm apart. r²SCAN relaxed the structures, and the other methods are single points. This kind of calculation missed its small check against measurements. In Si, r²SCAN binds neutral O 44% and neutral B 90% more strongly than measured, and neutral Au 53% more weakly, though measurements average over sites. A weaker check of sites, mostly against images of nitride alloys, passed with 9 of 10: in eight cases in GaN, AlN and diamond (four from one experiment) r²SCAN puts the solute on the observed side of the core, as its size alone would, and in GaN it picks the dislocation that gathers more Al, but not the one that gathers more Mg. Binding energies in other hosts, and the charge levels, are unchecked."], "members": [{"member": "90° Shockley partial (As core; double period)", "note": "Its charge is −1 at the core and −1 in the perfect crystal. Its Fermi level is 15% of the way up the gap. Its record lists doubts."}, {"member": "90° Shockley partial (B core; double period)", "note": "Its charge is −1 at the core and −1 in the perfect crystal. In r²SCAN the clean cell would itself take up charge at that Fermi level, so the neutral line isn't the true reference there. Its record lists other doubts."}, {"member": "30° Shockley partial (As core)", "note": "Its charge is −1 at the core and −1 in the perfect crystal. In r²SCAN the clean cell would itself take up charge at that Fermi level, so the neutral line isn't the true reference there. Its record lists other doubts.", "r²SCAN": 0.72, "HSE06": 0.75, "dielectric-dependent r²SCAN hybrid": 0.75}, {"member": "30° Shockley partial (B core)", "note": "Its charge is −1 at the core and −1 in the perfect crystal. In r²SCAN the clean cell would itself take up charge at that Fermi level, so the neutral line isn't the true reference there. Its record lists other doubts.", "r²SCAN": 0.24, "HSE06": 0.24, "dielectric-dependent r²SCAN hybrid": 0.25}]}]}